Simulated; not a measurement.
{"formula": "RuSi4P4", "space_group": "P1", "property": "spontaneous polarisation and its reversal", "method": {"name": "r²SCAN, with a search for a non-polar structure from which the Berry phase could be followed, at 0 K", "program": "The DFT code, with our own scripts for that search", "known_error": "The error of these figures isn't known, since our tests against measurement counted no such run."}, "notes": ["Of four far references that were found, DFT was given only the two that a learned potential, PET-OMat, chose after relaxing each itself. No value here is the potential's.", "The search can miss a real ferroelectric, as in our tests it did NaNO₂, which reverses by turning its groups.", "The remaining notes are on the crystal's structure and ground state.", "The gap in r²SCAN is typically 20 to 30% too narrow, by our tests."], "caution": "Some of these results are doubtful; see the notes after them.", "structure": {"cell": {"a": 4.952, "b": 5.652, "c": 6.181, "alpha": 85.5, "beta": 68.24, "gamma": 70.65}, "sites": [["Ru", "1a", 0, 0, 0], ["Si", "1a", 0.2375, 0.3455, 0.4333], ["Si", "1a", 0.3599, 0.5967, 0.8812], ["Si", "1a", 0.6713, 0.777, 0.2267], ["Si", "1a", 0.845, 0.974, 0.6902], ["P", "1a", 0.1609, 0.0181, 0.3199], ["P", "1a", 0.3425, 0.2297, 0.7592], ["P", "1a", 0.6209, 0.4132, 0.1237], ["P", "1a", 0.7677, 0.6447, 0.5643]], "relaxed_in": "r²SCAN", "starting_structure": "a calculated one from the Materials Project"}, "values": {"spontaneous_polarisation_μC_per_cm2": null, "switching_barrier_upper_bound_meV_per_atom": null, "polar_well_depth_upper_bound_meV_per_atom": null, "ideal_switching_field_upper_bound_MV_per_cm": null}, "ground_state": {"method": "r²SCAN", "program": "dft", "energy_above_hull_meV_per_atom": 0, "magnetic_order": "none"}, "notes_on_the_results": {"notes": ["This run failed a check, so its figures are only in these notes, as calculated, and aren't given as values. The non-polar structure that was found is so distant that, without a firm path to it, it says little of the polar well.", "No polarisation or barrier is given. The reference is a non-polar structure halfway to the reversed crystal, but it has no gap, or one under 0.15 eV, in r²SCAN (whose gaps are usually too narrow). Each atom is taken straight to a nearby place of its kind in the reversed copy, so routes on which a group turns far, and most on which layers slide, aren't tried.", "Relaxed with its symmetry held, the reference has space group P-1, and came out 560 meV per atom above the crystal.", "With its own axes and origin, it has a = 5.196 Å, b = 5.267 Å, c = 5.688 Å, alpha = 87.18°, beta = 88.77° and gamma = 70.39°, with Ru at 1a (0, 0, 0), Si at 2i (0.1499, 0.3461, 0.1395), Si at 2i (0.3511, 0.8514, 0.3102), P at 1e (0.5, 0.5, 0), P at 1g (0, 0.5, 0.5) and P at 2i (0.2492, 0.0602, 0.6655).", "The reference lies so high that it says little of how firmly the crystal is polar, and no depth is given for the polar well.", "The search found only far references, which take a large shear, or a shift of over 1.2 Å for some atom or 0.56 Å as a root mean square. A real crystal may well not switch by so long a route."]}, "run_times": {"this_property": ["The learned potential PET-OMat, screening of polarisation-switching paths (9 atoms, 4 paths): 21 s on 4 vCPUs (Intel Xeon).", "r²SCAN relaxation, 6 runs (9 atoms): from 13 s (288 k-points, 8 steps) to 24 s (700 k-points, 5 steps) on 16 vCPUs (AMD EPYC), summing to 1.9 min.", "r²SCAN single point, 2 runs (9 atoms): 13 s (640 k-points) and 14 s (700 k-points) on 16 vCPUs (AMD EPYC).", "Together these used 39 vCPU-minutes."]}}